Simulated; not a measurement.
{"what": "The passage of one H₂ molecule from the gas through graphene with a six-atom hole (one ring).", "series": ["Gases through graphene with a six-atom hole (one ring) (the gas changes)", "H₂ through openings in graphene (the opening changes)", "H₂ through sheets with a six-atom hole (one ring) (the sheet changes)"], "method": "Plane-wave PAW DFT in VASP 6.6.1, with Gaussian smearing of 0.05 eV, and a correction of the energy for the cell's dipole. Structures, and every value that names no other method, are from r²SCAN+rVV10 on a shifted 2×2 k-mesh, at its own lattice constant. Structures, paths and vibrations are on quicker settings (450 eV, coarser grids and softer datasets), and the values under energies are single points at 500 eV. At each minimum and top the next lower total moment was tried too. So was the next higher, if the free guest and the empty sheet have that much, if moments were opposed, or if the gap for turning a spin was under 1.2 eV. Where a low-lying state had two or more unpaired electrons on separate atoms, one start with those opposed was tried as well. The values of HSE06+D3(BJ), rev-vdW-DF2, RPBE+D3(0) are single points at those structures, from r²SCAN+rVV10's lowest spin state and any of another total within 0.4 eV, and not their own minima or saddles. D3 is added by the library dftd3, with no three-body term. Each value under energies includes the change that r²SCAN+rVV10 gave on a shifted 4×4 k-mesh. The periodic cell is neutral, with one guest, and the sheet free-standing, with no substrate or field. Spin is collinear, with no spin–orbit coupling. Energies are static, with no zero-point or thermal terms, except where they say so.", "search": "The learned potential PET-MAD-S 1.6 proposed the structures. It relaxed the gas from 36 random places and turns within the sheet, each at a fixed height and within 3.0 Å of the defect's middle, and from ten above it. From 0 of the lowest of those in which the gas and the sheet stayed whole, it pulled the gas out to both sides, which gave no whole way through. For its well, r²SCAN+rVV10 also relaxed the gas from just over that middle, in two turns. Minima were relaxed in r²SCAN+rVV10 with every atom free and the cell fixed. No way was tried on which the gas comes out in pieces or changes atoms with the sheet, and reactions weren't searched for, so a lower route or minimum may exist.", "lab_check": "This kind missed four of its five marks against measurements, in r²SCAN+rVV10, one of them only for want of two rates. The barriers out of bilayer silica's cage for Ar, Kr and Xe are 1% under, 11% over and 22% over those that we infer from release temperatures on Ru (Zhong et al., Adv. Funct. Mater. 29, 1806583), so their rise from Ar to Xe is 57% too steep. Ten wells on graphene are 19% deeper in all than values scaled from graphite's, and neon's twice as deep. Three wells' heights are within 4%. Of twelve measured limits on rates through perfect sheets, ten are met, and for two we have no rate. We found no measured barrier for a known vacancy, boundary or hole, so those are unchecked.", "known_errors": "The search can miss a lower path or minimum. Eight random cases were searched again, harder and from another seed: seven gave the same within 2 meV, and one a top 16% higher. In cells 1.8 times as large, three cases on graphene and h-BN had tops and wells within 7%. The other functionals are at the main one's lattice constant, so part of their spread is strain. In graphene and h-BN, RPBE gains about 0.8 eV for each Å by which the sheet's bonds lengthen in all, which can be most of a low barrier, and rev-vdW-DF2 a third of that. On the chalcogenides that turns the relaxations' noise into up to 0.01 eV, or all of helium's well. ", "definitions": "Energies count from the free, relaxed gas and the empty sheet, unless they say otherwise. The path runs from above the sheet to below it. A height is that of the gas's centre of mass over the sheet's middle plane, as that lies about the opening. A well is a minimum in which the gas is whole, and none of its atoms lies within 1.2 times their covalent radii's sum of one of the sheet's. A minimum that fails that test counts as bonded, but for a noble gas's. The energy that is simply called the well's is that of the lowest before the path's first hump, or where the faces are alike, of any deeper one after its last, whose mirror image would come first. One within the opening is any between the first and last humps, and can lie outside the sheet. The contacts are the shortest, and the tightest for the atoms' covalent radii, and needn't be whole shells. An element's widening is the mean move, away from the gas and within the sheet's plane, of its atom that is nearest to the gas and any up to 0.3 Å further. A tilt is the angle of the molecule's axis from the upward normal.", "empty_sheet": {"cell": "C66", "lattice_constant_A": 2.456, "faces_are_alike": true, "widest_straight_channel_radius_to_the_nuclei_A": 2.92, "buckling_A": 0.0, "cell_moment_muB": 0, "largest_opposed_moments_in_the_atoms'_spheres_muB": {"r²SCAN+rVV10": [0.58, -0.58], "HSE06+D3(BJ)": [0.58, -0.58], "rev-vdW-DF2": [0.51, -0.51], "RPBE+D3(0)": [0.52, -0.52]}, "about": "It was relaxed from the lowest form that an earlier search, in our DFT code, had found from starts near the plain cut. One whose atoms have hopped to other sites could be lower.", "largest_move_as_the_opening_relaxed_A": 0.09}, "free_gas": {"bonds_A": ["H–H 0.742"], "moment_muB": 0}, "outcome": "There is no barrier to give, as the learned potential found no way on which the gas came through whole and left the sheet's atoms in their places. DFT didn't test that. The search met a minimum in which the gas has broken, 5.14 eV under the free gas in r²SCAN+rVV10, which includes any change in the sheet's own form. The barrier to that wasn't calculated.", "energies": {"well_over_the_free_gas_eV": {"r²SCAN+rVV10": -0.045, "HSE06+D3(BJ)": -0.056, "rev-vdW-DF2": -0.053, "RPBE+D3(0)": -0.064}, "bonded_minimum_over_the_free_gas_eV": {"r²SCAN+rVV10": -5.14, "HSE06+D3(BJ)": -5.47, "rev-vdW-DF2": -5.28, "RPBE+D3(0)": -5.19}}, "agreement": {"well_over_the_free_gas": "The 4 functionals span 0.019 eV (42% of r²SCAN+rVV10's value), and agree on the sign."}, "well": {"height_A": 2.3, "from_the_axis_A": 0.55, "tilt_degrees": 8, "own_bonds_A": ["H–H 0.744"], "closest_contacts_A": ["H to C 3.09", "H to C 3.14"], "bader_charge_e": -0.01, "largest_move_of_a_sheet_atom_A": 0.01, "cell_moment_muB": 0, "largest_opposed_moments_in_the_atoms'_spheres_muB": {"r²SCAN+rVV10": [0.58, -0.58], "HSE06+D3(BJ)": [0.58, -0.58], "rev-vdW-DF2": [0.51, -0.51], "RPBE+D3(0)": [0.52, -0.52]}}, "bonded_minimum": {"height_A": 0.0, "from_the_axis_A": 1.53, "tilt_degrees": 90, "own_bonds_A": ["H–H 1.886"], "closest_contacts_A": ["H to C 1.08", "H to C 1.08"], "bader_charge_e": 0.15, "largest_move_of_a_sheet_atom_A": 0.05, "cell_moment_muB": 0, "largest_opposed_moments_in_the_atoms'_spheres_muB": {"r²SCAN+rVV10": [0.57, -0.57], "HSE06+D3(BJ)": [0.57, -0.57], "rev-vdW-DF2": [0.52, -0.52], "RPBE+D3(0)": [0.52, -0.52]}}, "structures": {"about": "Cartesian positions in Å, from r²SCAN+rVV10, of the guest and then of 24 of the sheet's atoms about its way.", "cell": [[14.737, 0.0, 0.0], [-7.368, 12.762, 0.0], [0.0, 0.0, 14.0]], "empty": ["C -1.22 3.55 0.00", "C 0.00 2.92 0.00", "C -1.23 4.97 0.00", "C 2.46 -2.83 0.00", "C 2.53 -1.46 0.00", "C 2.53 1.46 0.00", "C 3.68 0.71 0.00", "C 1.22 3.55 0.00", "C 2.46 2.83 0.00", "C 1.23 4.97 0.00", "C 3.68 -0.71 0.00", "C 3.69 3.55 0.00", "C -4.92 -1.42 0.00", "C -4.92 1.42 0.00", "C -3.68 0.71 0.00", "C -2.46 -2.83 0.00", "C -1.22 -3.55 0.00", "C -3.68 -0.71 0.00", "C -2.53 -1.46 0.00", "C -2.53 1.46 0.00", "C -3.69 3.55 0.00", "C -2.46 2.83 0.00", "C 0.00 -2.92 0.00", "C 1.22 -3.55 0.00"], "well": ["H -0.24 0.54 1.93", "H -0.25 0.44 2.67", "C -1.22 3.55 -0.01", "C 0.00 2.93 -0.01", "C -1.23 4.97 0.00", "C 2.46 -2.83 0.00", "C 2.53 -1.46 0.00", "C 2.53 1.46 0.00", "C 3.68 0.71 0.00", "C 1.22 3.55 0.00", "C 2.46 2.83 0.00", "C 1.23 4.97 0.00", "C 3.68 -0.71 0.00", "C 3.69 3.55 0.00", "C -4.92 -1.42 0.00", "C -4.92 1.42 0.00", "C -3.68 0.71 0.00", "C -2.46 -2.83 0.00", "C -1.22 -3.55 0.00", "C -3.68 -0.71 0.00", "C -2.53 -1.46 0.00", "C -2.53 1.46 -0.01", "C -3.69 3.55 0.00", "C -2.46 2.83 -0.01", "C 0.00 -2.92 0.00", "C 1.22 -3.55 0.00"], "bonded_minimum": ["H -1.58 -0.85 0.00", "H 0.05 -1.80 0.00", "C -1.23 3.55 0.00", "C 0.00 2.92 0.00", "C -1.23 4.97 0.00", "C 2.46 -2.84 0.00", "C 2.54 -1.47 0.00", "C 2.53 1.46 0.00", "C 3.68 0.71 0.00", "C 1.22 3.55 0.00", "C 2.46 2.83 0.00", "C 1.23 4.97 0.00", "C 3.69 -0.72 0.00", "C 3.69 3.55 0.00", "C -4.92 -1.43 0.00", "C -4.92 1.42 0.00", "C -3.69 0.71 0.00", "C -2.46 -2.82 0.00", "C -1.21 -3.54 0.00", "C -3.69 -0.73 0.00", "C -2.50 -1.43 0.00", "C -2.54 1.47 0.00", "C -3.70 3.55 0.00", "C -2.46 2.84 0.00", "C 0.01 -2.88 0.00", "C 1.21 -3.56 0.00"]}, "run_times": ["r²SCAN+rVV10 relaxations of the perfect sheet's unit in VASP, at eight lattice constants (2 atoms): 292 s on 8 vCPUs (AMD EPYC).", "r²SCAN+rVV10 relaxation in VASP, with any trials of other spin states, 6 runs (66 to 68 atoms): 1,635 to 13,545 s each on 16 vCPUs (AMD EPYC, Intel Xeon).", "r²SCAN+rVV10 relaxation in VASP, with any trials of other spin states (2 atoms): 126 s on 8 vCPUs (AMD EPYC).", "a search for resting places and paths, by the learned potential PET-MAD-S 1.6 (68 atoms): 187 s on 8 vCPUs (Intel Xeon).", "single points in VASP, with any trials of other spin states, by r²SCAN+rVV10, rev-vdW-DF2, RPBE+D3(0), 3 runs (66 to 68 atoms): 6,444 to 10,951 s each on 16 vCPUs (AMD EPYC, Intel Xeon).", "single points in VASP, with any trials of other spin states, by r²SCAN+rVV10, HSE06+D3(BJ), 3 runs (66 to 68 atoms): 2,318 to 2,622 s each on 32 vCPUs (AMD EPYC, Intel Xeon).", "the guest's vibrations by finite differences, in r²SCAN+rVV10, in VASP (2 atoms): 444 s on 8 vCPUs (Intel Xeon).", "single points in VASP, with any trials of other spin states, by r²SCAN+rVV10, rev-vdW-DF2, RPBE+D3(0) (2 atoms): 145 s on 8 vCPUs (Intel Xeon).", "single points in VASP, with any trials of other spin states, by r²SCAN+rVV10, HSE06+D3(BJ) (2 atoms): 103 s on 8 vCPUs (Intel Xeon).", "single points in VASP, with any trials of other spin states, by r²SCAN+rVV10 (2 atoms): 59 s on 8 vCPUs (Intel Xeon)."]}